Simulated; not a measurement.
{"formula": "IrSbS4", "space_group": "C2/m", "property": "Seebeck coefficient against doping and temperature", "of": {"carriers": "holes"}, "method": {"name": "Boltzmann equation at a constant relaxation time, on HSE06's bands with spin–orbit coupling, as our own script fitted them to its levels and r²SCAN's", "program": "The DFT code and BoltzTraP2 26.3.1", "known_error": "In our only tests with gaps over 1 eV in r²SCAN, on three oxides and TiCoSb, whose gaps reach 2.2 eV, it fell short of all 14 measured coefficients, typically by a third."}, "notes": ["BoltzTraP2 interpolated the bands from 537 k-points that symmetry leaves distinct, and misses further points near the edges by about 2 meV.", "Each mass is that of one parabolic band with as many holes and the same conductivity or Seebeck coefficient.", "The values without an axis are for grains of all orientations side by side. In so low a symmetry the axes are the conductivity's principal ones, which are found anew at each doping and temperature.", "While one sign of carrier conducts, the coefficient depends on how the relaxation time changes with energy, and not on its length. The second set of values has scattering in proportion to the density of states, which in doped crystals missed measurements by more, nearly always falling short, and sometimes had the wrong sign.", "Doping only moves the Fermi level in the static crystal's bands, which is crude at 10²¹ per cm³. Phonon drag and polarons are left out, and whether the crystal can be so doped or so heated isn't calculated.", "The remaining notes are on the crystal's structure and ground state.", "The gap in r²SCAN+rVV10 is typically 20 to 30% too narrow, by our tests."], "caution": "Some of these results are doubtful; see the notes after them.", "values": {"net_doping_per_cm3": [1e+18, 1e+19, 1e+20, 1e+21], "seebeck_coefficient_microvolt_per_K": {"300 K": [613, 418, 246, 125], "600 K": [753, 555, 360, 178], "900 K": [799, 601, 403, 209]}, "seebeck_coefficient_with_scattering_by_density_of_states_microvolt_per_K": {"300 K": [489, 293, 116, 24], "600 K": [631, 433, 242, 95], "900 K": [714, 516, 321, 151]}, "seebeck_coefficient_by_axis_microvolt_per_K": {"best conducting": {"300 K": [578, 382, 208, 151], "600 K": [790, 592, 394, 198], "900 K": [819, 620, 422, 222]}, "second": {"300 K": [693, 496, 314, 97], "600 K": [719, 522, 328, 155], "900 K": [777, 578, 381, 192]}, "third": {"300 K": [588, 393, 222, 107], "600 K": [728, 530, 335, 157], "900 K": [780, 582, 384, 193]}}, "conductivity_over_relaxation_time_1e18_per_ohm_m_s": {"300 K": [0.034, 0.34, 3.2, 26], "600 K": [0.024, 0.24, 2.4, 21], "900 K": [0.019, 0.19, 1.9, 18]}, "conductivity_over_relaxation_time_by_axis_1e18_per_ohm_m_s": {"best conducting": {"300 K": [0.049, 0.48, 4.3, 37], "600 K": [0.033, 0.33, 3.3, 33], "900 K": [0.03, 0.3, 3.0, 29]}, "second": {"300 K": [0.029, 0.29, 3.2, 24], "600 K": [0.025, 0.25, 2.4, 19], "900 K": [0.018, 0.18, 1.7, 15]}, "third": {"300 K": [0.025, 0.25, 2.2, 15], "600 K": [0.014, 0.14, 1.4, 11], "900 K": [0.01, 0.1, 1.0, 8.9]}}, "undoped_seebeck_coefficient_microvolt_per_K": {"900 K": 62}, "undoped_seebeck_coefficient_with_scattering_by_density_of_states_microvolt_per_K": {"900 K": -507}, "undoped_seebeck_coefficient_by_axis_microvolt_per_K": {"best conducting": {"900 K": 76}, "second": {"900 K": -45}, "third": {"900 K": 232}}, "undoped_conductivity_over_relaxation_time_1e18_per_ohm_m_s": {"900 K": 0.00023}, "undoped_conductivity_over_relaxation_time_by_axis_1e18_per_ohm_m_s": {"best conducting": {"900 K": 0.00035}, "second": {"900 K": 0.00022}, "third": {"900 K": 0.00011}}, "undoped_carriers_of_each_sign_per_cm3": {"900 K": 6100000000000000.0}, "fermi_level_below_the_valence_band_top_eV": {"300 K": [-0.1, -0.04, 0.02, 0.11], "600 K": [-0.3, -0.18, -0.06, 0.08], "900 K": [-0.52, -0.34, -0.16, 0.03]}, "conductivity_mass_in_electron_masses": {"300 K": [0.82, 0.83, 0.87, 1.1], "600 K": [1.2, 1.2, 1.2, 1.3], "900 K": [1.5, 1.5, 1.5, 1.6]}, "seebeck_mass_in_electron_masses": {"300 K": [2.5, 2.6, 3.0, 4.8], "600 K": [3.7, 3.8, 3.8, 4.0], "900 K": [3.6, 3.6, 3.6, 3.5]}, "highest_power_factor_over_relaxation_time_1e10_W_per_m_K2_s": {"300 K": 40, "600 K": 67, "900 K": 78}, "doping_at_that_power_factor_per_cm3": {"300 K": 1e+21, "600 K": 1e+21, "900 K": 1e+21}, "seebeck_coefficient_at_that_power_factor_microvolt_per_K": {"300 K": 127, "600 K": 178, "900 K": 209}, "gap_of_these_bands_eV": 1.78}, "structure": {"cell": {"a": 12.655, "b": 3.603, "c": 6.203, "beta": 117.77}, "sites": [["Ir", "2a", 0, 0, 0], ["Sb", "2d", 0, 0.5, 0.5], ["S", "4i", 0.1238, 0, 0.8083], ["S", "4i", 0.3874, 0, 0.7421]], "relaxed_in": "r²SCAN+rVV10", "starting_structure": "a calculated one from the Alexandria database"}, "ground_state": {"method": "r²SCAN+rVV10", "program": "dft", "energy_above_hull_meV_per_atom": 0, "magnetic_order": "none"}, "notes_on_the_results": {"notes": ["The bands are r²SCAN's, corrected by a fit to HSE06's own levels at 61 k-points. Near the edges the fit misses a point that is left out of it by about 6 meV, on average.", "The bands have a gap of 1.78 eV, against a gap of 1.20 eV in r²SCAN with spin–orbit coupling.", "Within 0.3 eV of their top, the valence bands have maxima at a point near k = (1, 0.28, −0.5) (2 valleys), at the zone-boundary point k = (1, 0, 0) (one valley, 0.03 eV lower), at a point near k = (0, 0.15, 0) (2 valleys, 0.09 eV lower), at a point near k = (0.28, 0.2, 0.32) (2 valleys, 0.10 eV lower) and further off at other points. Here k is in the reciprocal axes of the conventional cell. Valleys with a barrier of under 15 meV between them count as one.", "The undoped values hang on the gap, and the coefficient above all on the assumption that electrons and holes have the same relaxation time. At 900 K the two sets disagree even in its sign, so the bands alone don't settle it. At 900 K they hold only for a perfect crystal, since a real one's defects can outnumber so few carriers. At 900 K the coefficient can be tens of μV/K off, since the sums count no state over 18 kT from the Fermi level. At 300 and 600 K the gap is too wide for the sums to give them.", "The highest power factor is sought among the dopings of 10¹⁷ to 10²¹ per cm³ that give the coefficient the carriers' own sign, and leave the Fermi level within 0.5 eV of the gap. At 600 and 900 K it is still rising at one of those limits."]}, "run_times": {"this_property": ["r²SCAN single point, 2 runs (6 atoms): 6 s (80 k-points) and 11 s (324 k-points) on 4 vCPUs (AMD EPYC).", "r²SCAN single point with band energies, 3 runs (6 atoms, 80 k-points): from 6 s (bands at 15 k-points) to 12 s (bands at 159 k-points) on 4 vCPUs (AMD EPYC), summing to 25 s.", "r²SCAN+SOC single point with band energies, 8 runs (6 atoms, 80 k-points): from 6 s (bands at 25 k-points) to 18 s (bands at 132 k-points) on 16 vCPUs (Intel Xeon), summing to 1.8 min.", "Gaussian-process model of a hybrid's correction to the bands, 3 runs: 1 to 2 s each on 4 vCPUs (AMD EPYC), summing to 5 s.", "HSE06+SOC single point with band energies, 2 runs (6 atoms, 72 k-points, light settings): 70 s (bands at 16 k-points) and 77 s (bands at 20 k-points) on 16 vCPUs (Intel Xeon).", "BoltzTraP2, band interpolation and Boltzmann transport (6 atoms, 6 bands, 537 irreducible k-points): 7 s on 4 vCPUs (AMD EPYC).", "BoltzTraP2, band interpolation and search for valleys (6 atoms, 6 bands, 537 irreducible k-points): 5 s on 4 vCPUs (AMD EPYC).", "Together these used 72 vCPU-minutes."]}}